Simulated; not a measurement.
{"formula": "AgZnFeF6", "space_group": "P-31c", "property": "magnetic ordering temperature, exchange couplings and magnons", "method": {"name": "r²SCAN+U (U = 2.5 eV on Fe) fit to collinear orders' energies, with a classical Monte Carlo", "program": "The DFT code and UppASD 6.0.2", "known_error": "On oxides and fluorides with a U it was mostly too low, and came within a quarter of the measured ordering temperature for 7 of 9 in our first test but only 1 of 11 in a second, where it gave 0.1 to 2 times the measured one, and it was far too high for a ferromagnetic iodide."}, "notes": ["These values belong to the calculated collinear order, which may well not be the real one, and another order would have others.", "The couplings are from the energies of collinear orders, with the relaxed crystal held. 10 runs were made, in cells of up to 36 atoms. The k-meshes have 24 to 48 points.", "The model leaves out anisotropy, which can hold a collinear order against a small gain.", "The Curie–Weiss temperature is much rougher than an ordering temperature, and can have the wrong sign where couplings compete.", "A coupling's neighbours are the number of such pairs that an atom of its first site has, on average.", "With the same couplings, quantum spins S would have mean-field and Curie–Weiss temperatures (S + 1)/S times as large as these classical ones.", "With a U the couplings and magnons may still be too strong. Classical spins order too low, which can hide that in the temperature.", "The remaining notes are on the crystal's structure and ground state.", "In our tests on five chlorides and bromides, the gap in r²SCAN with a U was up to 1.5 eV too narrow. We have tested no fluoride, whose gap may be several eV too narrow.", "r²SCAN+U can choose the wrong magnetic order, or give one to a crystal that really has none."], "caution": "Some of these results are doubtful; see the notes after them.", "structure": {"cell": {"a": 5.319, "c": 10.102}, "sites": [["Ag", "2b", 0, 0, 0], ["Zn", "2c", "1/3", "2/3", 0.25], ["Fe", "2d", "2/3", "1/3", 0.25], ["F", "12i", 0.0119, 0.3786, 0.6441]], "relaxed_in": "r²SCAN+U (U = 2.5 eV on Fe)", "starting_structure": "a calculated one from the Alexandria database"}, "values": {"neel_temperature_K": null, "mean_field_temperature_K": null, "curie_weiss_temperature_K": -7.9, "model_keeps_the_order": false, "magnon_bandwidth_meV": null, "mean_spins_with_what_they_induce_μB": {"Fe": 5.0}, "chief_couplings": [{"pair": "Fe–Fe", "distance_Å": 5.32, "neighbours": 6, "spins": "67% opposed", "J_meV": -0.17}, {"pair": "Fe–Fe", "distance_Å": 5.91, "neighbours": 6, "spins": "67% opposed", "J_meV": -0.14}, {"pair": "Fe–Fe", "distance_Å": 7.95, "neighbours": 6, "spins": "parallel", "J_meV": -0.03}]}, "ground_state": {"method": "r²SCAN+U", "program": "dft", "energy_above_hull_meV_per_atom": 31, "magnetic_order": "antiferromagnetic"}, "notes_on_the_results": {"notes": ["They are fitted to E = −Σ J e·e over pairs of unit vectors, so a positive J favours parallel spins. There are 3 couplings, out to 8.0 Å, which take in those of longer bonds. The fit misses the energies by 0.00 meV per spin, where those energies span 1.3 meV per spin.", "All of one atom's couplings add up to: Fe +0.48 meV. In such a sum each counts as positive where it favours this order. In the model, parallel spins lie 1.3 meV per spin above this order, with the structure held.", "Cooled in UppASD, the model ends in a spiral or canted state, 0.06 meV per spin below this order. That gain is 18.8% of the cooled state's energy. In that state the Fe–Fe pairs at 5.32 Å that are parallel in this order have a mean cosine of −0.96, and the Fe–Fe pairs at 5.91 Å that are opposed in this order have a mean cosine of +0.14.", "In a classical Monte Carlo (UppASD) the cooled state orders at 0.78 K, against 2.3 K in mean field. Since that state isn't the collinear order that was calculated, neither of its temperatures is given as a value."]}, "run_times": {"this_property": ["r²SCAN+U single point, 8 runs (36 atoms, spin-polarised): from 13 s to 36 s (both of those: 24 k-points) on 16 vCPUs (AMD EPYC), summing to 2.6 min.", "r²SCAN+U single point, 2 runs (18 atoms, 48 k-points, spin-polarised): 14 to 19 s each on 4 vCPUs (AMD EPYC).", "UppASD, classical Heisenberg Monte Carlo temperature scan with the model's ground state (4 spins and 36 couplings per cell, supercells of some thousands of spins): 29 s on 16 vCPUs (AMD EPYC).", "Together these used 52 vCPU-minutes."]}}